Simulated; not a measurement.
{"property": "formation energy of a vacancy, by several methods", "host": "HfSiO4", "host_structure": "zircon-type", "defect": "neutral vacancy of O", "charge": 0, "unpaired_electrons": 0, "definition": "The energy to take one atom of O out of the crystal and into half a free O₂ molecule in its triplet, which each method calculates in a box of 11 Å at Γ, with no empirical correction. The vacancy was relaxed from one slightly shaken start, and no other form or spin was sought. The neutral state needn't be the stable one.", "in_every_method": "The structures are r²SCAN's, in fixed supercells on the host's r²SCAN lattice, and the other methods' values are at those. A method shares the doubts of those that it builds on. There is no zero-point, thermal or spin–orbit term, and the two functionals have no added dispersion term. The values are for supercells with no spin polarisation, and a state with opposite moments on two parts of the defect can be lower.", "check_against_measurements": "The measured energies are few and unsure, and were converted to these references. Those of O vacancies are in MgO, SrO, BaO, Cu₂O and ThO₂, where ThO₂'s is of an ionised vacancy, and the methods agree far better with each other than with MgO's, BaO's and ThO₂'s. Those of F centres are in CsCl, CsBr and CsI.", "methods": [{"method": "r²SCAN", "program": "dft", "how": "Plane-wave PAW DFT at 520 eV, in 324 sites. The structures were relaxed with Γ alone, and the value is from single points with one mean-value k-point.", "known_error": "It missed 5 measured O vacancies by 0.98 eV on average (at worst 1.89 too low), and 3 F centres by 0.27.", "formation_energy_eV": 6.18}, {"method": "HSE06", "program": "dft", "how": "r²SCAN's value, plus the change from r²SCAN to HSE06 in self-consistent single points, in 96 sites at 520 eV with 2×2×2 k-points.", "known_error": "It missed 5 measured O vacancies by 1.25 eV on average (at worst 2.31 too low), and 3 F centres by 0.53.", "formation_energy_eV": 5.96}, {"method": "RPA+ on r²SCAN's orbitals", "program": "dft", "how": "r²SCAN's value, plus the change from r²SCAN to exact exchange with random-phase correlation and a local short-range correction, evaluated once on r²SCAN's orbitals. That is for the whole cell of 96 sites at 500 eV, without the cores' correlation, at the one k-point (½, ½, 0).", "known_error": "It missed 5 measured O vacancies by 0.90 eV on average (at worst 1.82 too low), and 3 F centres by 0.13.", "formation_energy_eV": 6.19, "each_run_with_its_scf": ["27.8 minutes on 32 vCPUs, with 29 GiB", "29.3 minutes on 32 vCPUs, with 27 GiB", "0.5 minutes on 32 vCPUs, with 3 GiB"]}, {"method": "RPA+ on HSE06's orbitals", "program": "dft", "how": "HSE06's value, plus the change from HSE06 to exact exchange with random-phase correlation and a local short-range correction, evaluated once on HSE06's orbitals. That is for the whole cell of 96 sites at 500 eV, without the cores' correlation, at the one k-point (½, ½, 0).", "known_error": "It missed 5 measured O vacancies by 0.86 eV on average (at worst 1.76 too low), and 3 F centres by 0.12.", "formation_energy_eV": 6.26, "each_run_with_its_scf": ["37.1 minutes on 32 vCPUs, with 42 GiB", "37.1 minutes on 32 vCPUs, with 40 GiB", "1.1 minutes on 32 vCPUs, with 3 GiB"]}, {"method": "CCSD(T) embedded in RPA+", "program": "dft", "how": "The value in RPA+ on HSE06's orbitals, plus the change when coupled cluster with singles, doubles and perturbative triples replaces it for 52 electrons on and around 1 O, 1 Si and 2 Hf in the perfect crystal, and for the same region with its defect, in the same cell and at the same k-point. It keeps about 8 to 11 virtual natural orbitals for each occupied one, with an MP2 correction for more. The rest of the crystal stays in RPA+. The molecule is wholly in CCSD(T).", "known_error": "It missed 5 measured O vacancies by 0.84 eV on average (at worst 1.71 too low), and 3 F centres by 0.05. More virtual orbitals raised MgO's by 0.03 eV, but a Schottky pair's in NaCl by 0.27. No larger region was tried, and it could move a value by tenths of an eV.", "formation_energy_eV": 6.48, "each_run_with_its_scf_and_rpa": ["71.8 minutes on 32 vCPUs, with 42 GiB", "73.0 minutes on 32 vCPUs, with 40 GiB", "1.1 minutes on 32 vCPUs, with 3 GiB", "3.3 minutes on 32 vCPUs, with 8 GiB"]}], "warnings_in_those_runs": {"correlation_precision": "With these settings, the correlated method runs partly below double precision."}, "structures": {"about": "r²SCAN's places in the smaller cell, in Å, of the atoms near the change, in the perfect crystal and then with each defect. A star marks CCSD(T)'s region.", "unit_cell_ang": [[-3.291, 3.291, 2.986], [3.291, -3.291, 2.986], [3.291, 3.291, -2.986]], "supercell_ang": [[-6.582, 6.582, 5.971], [6.582, -6.582, 5.971], [6.582, 6.582, -5.971]], "atoms": ["O* 0.00 0.00 0.00 → absent", "Si* 0.00 1.22 1.08 → 0.00 1.00 0.96", "Hf* 0.00 -2.08 -0.42 → 0.00 -2.08 -0.39", "Hf* 0.00 1.22 -1.91 → 0.00 1.26 -1.92", "O 0.00 2.43 0.00 → 0.00 2.36 -0.02", "O 0.00 -0.86 -2.33 → 0.00 -0.84 -2.24", "O 1.22 1.22 2.15 → 1.21 1.17 2.12", "O -1.22 1.22 2.15 → -1.21 1.17 2.12", "O 2.08 1.22 -1.49 → 2.07 1.20 -1.49", "O 1.22 -2.08 1.49 → 1.21 -2.06 1.49", "O -2.08 1.22 -1.49 → -2.07 1.20 -1.49", "O -1.22 -2.08 1.49 → -1.21 -2.06 1.49", "O 2.08 -2.08 -0.83 → 2.07 -2.05 -0.83", "O -2.08 -2.08 -0.83 → -2.07 -2.05 -0.83"]}, "run_times": ["r²SCAN relaxation of the crystal, in the DFT code (12 atoms): 27 s on 16 vCPUs (AMD EPYC).", "r²SCAN relaxation, in the DFT code, 3 runs (2 to 323 atoms): 8 to 90 s each on 16 vCPUs (AMD EPYC).", "r²SCAN single point, in the DFT code, 5 runs (2 to 324 atoms): 11 to 129 s each on 16 vCPUs (AMD EPYC).", "HSE06 single point, in the DFT code, 3 runs (2 to 96 atoms): 15 to 183 s each on 16 vCPUs (AMD EPYC).", "RPA+ single point on r²SCAN's orbitals, in the DFT code, 2 runs (95 to 96 atoms): 1,667 to 1,759 s each on 32 vCPUs (AMD EPYC).", "RPA+ single point, in the DFT code, 2 runs (2 atoms): 34 to 67 s each on 32 vCPUs (Intel Xeon).", "RPA+ single point on HSE06's orbitals, in the DFT code, 2 runs (95 to 96 atoms): 2,225 to 2,230 s each on 32 vCPUs (AMD EPYC).", "CCSD(T) within RPA+ single point on HSE06's orbitals, in the DFT code, 2 runs (95 to 96 atoms): 4,313 to 4,378 s each on 32 vCPUs (AMD EPYC).", "CCSD(T) within RPA+ single point, in the DFT code (2 atoms): 201 s on 32 vCPUs (Intel Xeon)."]}